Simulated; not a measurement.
{"formula": "MgVP2O7", "space_group": "P-1", "property": "effective masses", "method": {"name": "r²SCAN+U without spin–orbit coupling or phonons, as the bare bands' conductivity masses, averaged over each edge's carriers at 300 K", "program": "The DFT code and BoltzTraP2 26.3.1"}, "notes": ["A carrier's mass is the harmonic mean over directions.", "The distance to the next band is the least at one k-point, among the states within 0.1 eV of the edge.", "The moments are held in their order, which a real crystal may have lost at 300 K. Another order, even of nearly the same energy, can halve or double a heavy mass.", "Values are capped at 50 mₑ. A heavier mass is only rough, and the interpolation's noise can make it far too light.", "These masses can depend strongly on the U, and with the same U two codes differed by a quarter in one of our tests. Real carriers in such a crystal may hop as small polarons, which are left out.", "Coordinates of k are in the reciprocal axes of the conventional cell.", "The remaining notes are on the crystal's structure and ground state.", "In our tests on oxides, the gap in r²SCAN with a U missed measured ones by 0.5 eV on average, and was about as often too wide as too narrow.", "r²SCAN+U can choose the wrong magnetic order, or give one to a crystal that really has none."], "caution": "Some of these results are doubtful; see the notes after them.", "structure": {"cell": {"a": 5.315, "b": 6.507, "c": 7.395, "alpha": 80.3, "beta": 84.06, "gamma": 72.8}, "sites": [["Mg", "2i", 0.1858, 0.3473, 0.3465], ["V", "2i", 0.1888, 0.8404, 0.8396], ["P", "2i", 0.28, 0.3152, 0.9084], ["P", "2i", 0.2808, 0.8129, 0.4033], ["O", "2i", 0.1176, 0.652, 0.427], ["O", "2i", 0.1222, 0.5408, 0.8247], ["O", "2i", 0.1219, 0.151, 0.929], ["O", "2i", 0.1287, 0.0472, 0.3371], ["O", "2i", 0.409, 0.3122, 0.0835], ["O", "2i", 0.4341, 0.7919, 0.5721], ["O", "2i", 0.4852, 0.7536, 0.237]], "relaxed_in": "r²SCAN+U (U = 1 eV on V)", "starting_structure": "a calculated one from the Alexandria database"}, "values": {"electron_mass_mₑ": 0.64, "electron_masses_by_direction_mₑ": {"at 6° from [10−1]": 0.48, "at 14° from [111]": 0.71, "at 22° from the normal to the ac plane": 0.81}, "electron_density_of_states_mass_mₑ": 0.61, "effective_density_of_conduction_states_at_300_K_per_cm3": 1.2e+19, "conduction_bottom_at": "Γ", "distance_to_the_next_conduction_band_of_its_spin_eV": 0.27, "hole_mass_mₑ": "over 50", "hole_masses_by_direction_mₑ": {"at 12° from [1−10]": 31, "along [110]": 47, "normal to the ab plane": "over 50"}, "hole_density_of_states_mass_mₑ": 23, "effective_density_of_valence_states_at_300_K_per_cm3": 2.9e+21, "valence_top_at": "zone-boundary point k = (0, 0, 0.5)", "distance_to_the_next_valence_band_of_its_spin_eV": 0.02}, "ground_state": {"method": "r²SCAN+U", "program": "dft", "energy_above_hull_meV_per_atom": 18, "magnetic_order": "antiferromagnetic"}, "notes_on_the_results": {"notes": ["Holes, whose edge lies at the zone-boundary point k = (0, 0, 0.5): 31.1 mₑ at 12° from [1−10], 47.4 along [110] and 370 normal to the ab plane, with a harmonic mean of 54. Their density-of-states mass, with all bands and valleys, is 23.5 mₑ. At the edge's own wavevector, the next band of its spin lies 0.08 eV lower. Among the states within 0.1 eV of the edge, that vertical distance falls to about 0.02 eV.", "The remaining notes are on the crystal's structure and ground state.", "Another structure of this formula, one from the Materials Project in space group P2_1/c, lies 9 meV per atom below the crystal."], "on_the_method": {"known_error": "We have no test on magnets or on bands as narrow as its holes', whose masses depend strongly on the functional and the U, and whose real carriers often hop as small polarons."}}, "run_times": {"this_property": ["r²SCAN+U single point with band energies, 6 runs (22 atoms, 168 k-points, spin-polarised): from 41 s (bands at 1 k-point) to 2.3 min (bands at 320 k-points) on 16 vCPUs (Intel Xeon), summing to 7.9 min.", "BoltzTraP2, band interpolation and Boltzmann transport (22 atoms, 10 bands, 404 irreducible k-points): 9 s on 4 vCPUs (Intel Xeon).", "Together these used 2.1 vCPU-hours."]}}